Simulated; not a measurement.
{"reaction": "[Hf(HPO₄)(H₂PO₄)(OH)(H₂O)₃] ⇌ [Hf(HPO₄)₂(OH)(H₂O)₂]⁻ + H₂O + H⁺", "what": "Loss of a proton from Hf(IV) with 2 × phosphate, at a net charge of 0", "ligand": {"name": "phosphate", "as_a_neutral_molecule": "H₃PO₄", "SMILES_without_its_movable_protons,_and_with_its_donors_numbered": "[O-:1]P([O-:2])([O-:3])=[O:4]"}, "about": "An equilibrium in water at 25 °C and infinite dilution, of the sort that decides what wet etches, cleans and polishes dissolve and keep in solution. A complex here has one central atom, and is given in its lowest form found, with whatever number of bound waters that has. Ions and ligands are crossed to fill series, so many of these species would really precipitate, polymerise or react further, or form too slowly to be seen, and none of that is considered.", "series": ["Loss of a proton from M(IV) with 2 × phosphate, at a net charge of 0", "Loss of a proton from Hf(IV) with 2 × L, at a net charge of 0", "Loss of a proton from Hf(IV) with n × phosphate, at a net charge of 0", "Loss of a proton from Hf(IV) with 2 × phosphate, at a net charge of q"], "method": {"solvent": "There are two models of the water, both inside a continuum. The fuller one gives each solute 12 explicit outer waters, beyond any that are bound to its centre. The other has no outer waters. The continuum has no hydrogen bonds, and hydrates small or highly charged ions too weakly, so without outer waters a reaction that neutralises charge is often too favourable by many powers of ten.", "structures": "The learned potential OrbMol-v2, with a cheap continuum and corrections from DFT, searched the number of bound waters, the donors, the protons' places, the shape and the conformation. The lowest forms were then relaxed in B3LYP-D4 by PySCF, in C-PCM water with SMD's radii, with def2-SVP on H to F, def2-TZVP on heavier atoms (less the main groups' f functions), and diffuse functions on N, chalcogens and halogens. They were ranked by their free energy in ωB97M-V, the main method, less 8 kJ/mol for each bound water, which is our estimate of its gain from outer waters. The lowest was given outer waters, as were any close second and any likely form with one or two more bound waters, which may last only among outer ones. The lowest of those was then taken, by that method and the potential's vibrations, or by DFT's own where those were in doubt. It's used in every method. The model with no outer waters uses the form from which that cluster was begun, which needn't be its own lowest. Except under its clusters, a species is described below as it is with no outer waters.", "outer_waters": "The learned potential searched about 250 arrangements of the outer waters on that form, and B3LYP-D4 relaxed the whole of the likeliest cluster in which the solute keeps its protons and ligands. Its vibrations are from one-sided differences of DFT's forces, less the potential's estimate of their anharmonic error. A solute X has the chemical potential of X(H₂O)₁₂, less that of (H₂O)₁₂ at a twelfth of the liquid's concentration. One minimum so stands for the liquid's many arrangements. Bound waters may come off as it relaxes, which leaves more than 12 outer ones, and those further ones are subtracted at water's own chemical potential. The solute's conformation isn't searched again among the waters, so it may keep an inner hydrogen bond that they would really open. A free ligand, or an ion with only water's ligands, usually has the mean of two or three independent searches. Any CCSD(T) value with outer waters is ωB97M-V's, plus what CCSD(T) changes in the reaction without them, in which each proton is for this counted as H₃O⁺ less H₂O. There is none if a species has another form among the waters.", "free_energies": "All methods share the terms for nuclear motion: a rigid rotor with B3LYP-D4's unscaled harmonic vibrations, from differences of its forces, with Grimme's free-rotor entropy for modes under about 100 cm⁻¹. Small imaginary wavenumbers, which waters' nearly free turns often give, count as real. The terms include the spin's multiplicity and the symmetry number, which for a complex and its clusters is that of its donors on the nearest ideal polyhedron, halved if it's chiral and its ligand isn't. A linear complex has the whole molecule's, if that is larger. Other forms, conformers and orbital degeneracy aren't counted. Solutes are at 1 mol/L, and water is the pure liquid.", "stand_ins": "So it searched again, with a closed-shell element standing in for the centre, for the outer waters of [Hf(HPO₄)(H₂PO₄)(OH)(H₂O)₃], and for the forms and outer waters of [Hf(HPO₄)₂(OH)(H₂O)₂]⁻. DFT relaxed both results with the real element, and the second was taken if it was clearly lower or a new form.", "energies": "Final energies are single points by PySCF, in the def2-TZVPD basis with density fitting, in SMD's continuum of water at 25 °C, with SMD18's radii for Br and I and at least 2 Å for each metal. Elements past Kr have def2's scalar-relativistic core potentials, and there is no other relativity, no spin–orbit coupling and no counterpoise correction. The second continuum is C-PCM, with 1.2 times the van der Waals radii (1.32 Å for H, and at least 2.4 Å for metals) and no surface tensions. The values in a vacuum are on the same structures. There most ions with two or more negative charges don't bind their last electrons, which only the basis holds in.", "water": "With outer waters, a water molecule's chemical potential is the step from (H₂O)₁₂ to (H₂O)₁₃, by the means of about 16 searches of each. Without them, it's that of one molecule in the continuum, at 55.34 mol/L.", "protons": "With outer waters, the proton's chemical potential is calculated, as the step from (H₂O)₁₂ to H⁺(H₂O)₁₂. Without them it isn't calculated: its hydration free energy is −1112.5 kJ/mol, which Tissandier and colleagues derived from measurements (as given by Kelly, Cramer and Truhlar, J. Phys. Chem. B 111, 408).", "properties": "Charges, spins and Wiberg's bond orders are of ωB97M-V's orbitals in SMD, in intrinsic atomic orbitals that are built on the free atoms' Hartree–Fock orbitals. The frontier levels are that calculation's too, where the lowest empty one is often a diffuse state, and the dipole is about the centre of mass.", "tests": "Of 464 species that were searched again with twice the starts, 13 came out over 14 kJ/mol lower with outer waters, which is 2.5 powers of ten in a constant, and 13 as much higher. The largest fall was 25 kJ/mol. Of 925 searches of outer waters on ions that had several, 1 ended over 25 kJ/mol above their middle one, or the lower of two. Such a stray is left out, but wouldn't be noticed in a complex with a ligand, which nearly always has only one. In 189 reactions with no outer waters, ωB97M-V/def2-QZVPPD was 2.9 kJ/mol from the main method on average (4.2% of their free energies' mean size). In 189 reactions with no outer waters, ωB97M-V by Psi4 was 0.9 kJ/mol from the main method on average (1.3% of their free energies' mean size).", "runs": "The runs below include those on rival forms, whose warnings needn't apply to the forms that are used."}, "results": [{"model": "with 12 outer waters", "equation": "[Hf(HPO₄)(H₂PO₄)(OH)(H₂O)₃] ⇌ [Hf(HPO₄)₂(OH)(H₂O)₂]⁻ + H₂O + H⁺", "known_error": "Against 183 pKa values of complexes and oxoacids that were measured, or follow from measured constants, ωB97M-V's values with 12 outer waters were 1.6 powers of ten off on average (26% of their mean size), with a mean error of −0.3. The other methods' average misses were: PBE0-D3(BJ) 2.2, r²SCAN-D4 2.6, CCSD(T) 2.1 (on 81). Between like-charged cases that differ only in the ion or the ligand, the 1548 changes were off by 55% of their measured mean size, and 90% of the 1221 of a power of ten or more had the right sign. Within one oxidation state, the 563 changes were off by 80% of their measured mean size, and 85% of the 362 of a power of ten or more had the right sign. The check of ωB97M-V, whose marks were 2 powers of ten, 50% and 85%, was missed. For the 50 with this case's charges, the mean error was −1.0, with a standard deviation of 2.2. For the 10 with this ligand, the mean error was −2.0, with a standard deviation of 2.0. Too few have this ion to give an error for those.", "scatter": "Independent searches of one solute's outer waters scatter by about 6 kJ/mol, which here is a standard deviation of about 1.4 in the value.", "pKa": {"ωB97M-V": 2.0, "PBE0-D3(BJ)": 0.0, "r²SCAN-D4": -0.2}, "agreement": "The 3 methods differ in sign, and span 2.2, or 110% of ωB97M-V's value. They share the structures and the model of the water, whose errors aren't in that spread."}, {"model": "with no outer waters", "equation": "[Hf(HPO₄)(H₂PO₄)(OH)(H₂O)₃] ⇌ [Hf(HPO₄)₂(OH)(H₂O)₂]⁻ + H₂O + H⁺", "known_error": "Against 184 pKa values of complexes and oxoacids that were measured, or follow from measured constants, ωB97M-V's values with no outer waters were 3.7 powers of ten off on average (61% of their mean size), with a mean error of −1.6. The other methods' average misses were: PBE0-D3(BJ) 3.7, r²SCAN-D4 3.6, LC-ωPBE-D3(BJ) 3.8, CCSD(T) 4.3 (on 98). Between like-charged cases that differ only in the ion or the ligand, the 1583 changes were off by 91% of their measured mean size, and 87% of the 1256 of a power of ten or more had the right sign. Within one oxidation state, the 564 changes were off by 118% of their measured mean size, and 85% of the 363 of a power of ten or more had the right sign. The check of ωB97M-V, whose marks were 2 powers of ten, 50% and 85%, was missed. For the 51 with this case's charges, the mean error was −1.4, with a standard deviation of 3.9. For the 10 with this ligand, the mean error was −1.8, with a standard deviation of 1.5. Too few have this ion to give an error for those.", "pKa": {"ωB97M-V": -0.4, "PBE0-D3(BJ)": 2.2, "r²SCAN-D4": 1.4, "LC-ωPBE-D3(BJ)": 1.7}, "agreement": "The 4 methods differ in sign, and span 2.6. They share the structures and the model of the water, whose errors aren't in that spread.", "in_another_continuum": {"ωB97M-V in C-PCM": -0.1}}], "free_energy's_parts_kJ_per_mol": {"ωB97M-V energy in a vacuum": 1291.1, "ωB97M-V SMD solvation": -93.9, "the protons' cited hydration": -1112.5, "B3LYP-D4 nuclear motion, with spin and symmetry": -87.2, "total with no outer waters": -2.5, "ωB97M-V change to the model with outer waters": 14.1, "total with 12 outer waters": 11.5}, "species": [{"species": "[Hf(HPO₄)(H₂PO₄)(OH)(H₂O)₃]", "spin": "singlet", "coordination_number": 7, "shape": "pentagonal bipyramidal", "opposite_each_other": ["OH and phosphoryl O of H₂PO₄"], "bonds_to_the_centre": [{"donor": "phosphoryl O of H₂PO₄", "B3LYP-D4_lengths_Å": [2.131], "ωB97M-V_bond_orders": [0.5]}, {"donor": "phosphoryl O of HPO₄", "B3LYP-D4_lengths_Å": [2.151, 2.156], "ωB97M-V_bond_orders": [0.55, 0.54]}, {"donor": "OH", "B3LYP-D4_lengths_Å": [1.948], "ωB97M-V_bond_orders": [0.98]}, {"donor": "H₂O", "B3LYP-D4_lengths_Å": [2.258, 2.292, 2.32], "ωB97M-V_bond_orders": [0.37, 0.35, 0.32]}], "ωB97M-V_charges_e": {"Hf": 1.69, "H₂PO₄": -0.61, "HPO₄": -1.36, "H₂O, on average": 0.22, "OH": -0.38}, "the_ligands'_movable_protons_are_on": {"phosphoryl O": 3}, "most_positive_proton": {"on": "O", "ωB97M-V_charge_e": 0.447, "B3LYP-D4_bond_length_Å": 0.973}, "ωB97M-V_levels_eV": {"highest filled": -10.49, "lowest empty": 0.491}, "ωB97M-V_dipole_D": 31.47, "ωB97M-V_SMD_solvation_energy_kJ_per_mol": -379.1, "B3LYP-D4_zero_point_energy_kJ_per_mol": 402.8, "symmetry_number": 1, "searched": {"relaxations by the learned potential": 308, "constitutions ranked by DFT": 32, "forms that DFT began to relax": 9}, "other_forms": [{"form": "[Hf(HPO₄)(H₂PO₄)(OH)(H₂O)₄]", "spin": "singlet", "shape": "pentagonal bipyramidal", "donors": {"phosphoryl O of H₂PO₄": 1, "phosphoryl O of HPO₄": 1, "OH": 1, "H₂O": 4}, "the_ligands'_movable_protons_are_on": {"phosphoryl O": 3}, "free_energy_above_it_with_no_outer_waters_kJ_per_mol": {"ωB97M-V": 27.9, "PBE0-D3(BJ)": 25.9, "r²SCAN-D4": 22.4, "LC-ωPBE-D3(BJ)": 29.9}}], "B3LYP-D4_harmonic_wavenumbers_cm⁻¹": "32 57 75 82 100 110 124 127 135 140 150 159 168 176 184 195 212 245 260 267 272 281 288 296 316 323 329 368 372 376 384 458 478 496 501 514 523 542 551 592 598 611 640 645 770 856 873 890 921 954 996 1046 1124 1181 1190 1254 1555 1560 1571 3078 3488 3722 3735 3740 3744 3798 3814 3817 3907", "B3LYP-D4_atoms_Å": "Hf 0.000 0.000 0.000; O -3.706 1.713 -0.235; P -3.091 0.812 -1.251; O -1.998 -0.119 -0.732; O -4.266 -0.044 -1.891; O -2.469 1.610 -2.482; O -0.234 2.102 0.415; P -0.760 1.975 1.883; O -0.677 0.414 1.999; O -0.043 2.744 2.934; O -2.287 2.418 1.898; O 0.292 1.174 -1.979; O 0.259 -1.534 -1.682; O -0.385 -1.988 1.000; O 1.925 -0.132 0.274; H 0.756 0.700 -2.691; H 2.871 -0.276 0.192; H -0.928 -1.946 1.805; H -0.532 -1.987 -2.018; H -3.995 -0.646 -2.606; H -2.825 2.124 1.102; H 0.948 -2.213 -1.582; H -0.695 -2.751 0.484; H -1.485 1.576 -2.492; H 0.735 2.034 -1.876", "forms_compared_with_outer_waters": {"about": "Each is from its own search, and as DFT left it. Their free energies are by ωB97M-V and the learned potential's vibrations, and are unsure by about 10 kJ/mol. ", "forms": [{"form": "[Hf(HPO₄)(H₂PO₄)(OH)(H₂O)₃]", "spin": "singlet", "shape": "pentagonal bipyramidal", "donors": {"phosphoryl O of H₂PO₄": 1, "phosphoryl O of HPO₄": 2, "H₂O": 3, "OH": 1}, "the_ligands'_movable_protons_are_on": {"phosphoryl O": 3}, "free_energy_kJ_per_mol": 0}, {"form": "[Hf(HPO₄)(H₂PO₄)(OH)(H₂O)₄]", "spin": "singlet", "shape": "dodecahedral", "donors": {"phosphoryl O of H₂PO₄": 1, "phosphoryl O of HPO₄": 2, "H₂O": 4, "OH": 1}, "the_ligands'_movable_protons_are_on": {"phosphoryl O": 3}, "free_energy_kJ_per_mol": 20}]}, "its_clusters_with_outer_waters": [{"hydrogen_bonds_given_to_the_outer_waters": 7, "hydrogen_bonds_taken_from_them": 7, "ωB97M-V_charge_on_them_e": 0.23, "B3LYP-D4_bonds_to_the_centre_Å": {"phosphoryl O of H₂PO₄": [2.097], "phosphoryl O of HPO₄": [2.178, 2.19], "OH": [2.045], "H₂O": [2.193, 2.263, 2.29]}, "ωB97M-V_chemical_potential_less_that_with_no_outer_waters_kJ_per_mol": -60.7}], "the_first_cluster's_B3LYP-D4_atoms_Å": "Hf 0.000 0.000 0.000; O -3.993 0.612 -0.708; P -2.934 0.213 -1.684; O -1.729 -0.514 -1.070; O -3.552 -0.712 -2.797; O -2.357 1.478 -2.463; O -0.942 1.934 0.407; P -1.592 1.579 1.764; O -1.123 0.095 1.863; O -1.176 2.417 2.937; O -3.166 1.646 1.624; O 0.288 1.409 -1.783; O 0.979 -1.320 -1.556; O 0.169 -1.937 1.013; O 1.862 0.607 0.590; H 0.642 1.074 -2.641; H 2.453 1.025 -0.053; H 0.455 -1.884 1.976; H 0.363 -2.066 -1.802; H -2.838 -1.089 -3.416; H -3.514 1.257 0.762; H 1.829 -1.750 -1.259; H 0.508 -2.786 0.627; H -1.393 1.630 -2.281; H 0.723 2.279 -1.536; O 1.584 3.100 1.858; H 0.705 3.094 2.281; H 1.700 2.169 1.562; O 0.626 0.892 4.472; H 0.004 1.449 3.952; H 1.450 1.402 4.495; O -1.600 -1.699 -4.247; H -0.855 -1.058 -4.283; H -1.269 -2.404 -3.657; O 3.153 -2.598 -0.628; H 3.972 -2.666 -1.142; H 3.391 -2.167 0.233; O -2.960 -1.965 2.170; H -2.310 -1.236 2.063; H -2.481 -2.752 1.872; O 1.042 -4.239 -0.106; H 1.182 -5.009 0.466; H 1.935 -3.889 -0.331; O 1.324 3.687 -0.899; H 2.216 3.915 -1.202; H 1.405 3.569 0.078; O -2.354 4.804 3.598; H -1.681 5.286 4.099; H -1.922 3.950 3.356; O 3.394 -1.269 1.743; H 4.246 -0.903 2.022; H 2.878 -0.504 1.364; O 1.186 -1.651 3.433; H 0.962 -0.753 3.776; H 2.080 -1.551 3.039; O 0.738 -0.066 -4.009; H 1.091 -0.681 -3.332; H 1.417 -0.006 -4.699; O -0.781 -3.308 -1.977; H -1.477 -2.911 -1.426; H -0.273 -3.888 -1.368"}, {"species": "[Hf(HPO₄)₂(OH)(H₂O)₂]⁻", "spin": "singlet", "coordination_number": 7, "shape": "pentagonal bipyramidal", "opposite_each_other": ["H₂O and OH"], "bonds_to_the_centre": [{"donor": "phosphoryl O of HPO₄", "B3LYP-D4_lengths_Å": [2.17, 2.171, 2.19, 2.192], "ωB97M-V_bond_orders": [0.52, 0.51, 0.5, 0.5]}, {"donor": "OH", "B3LYP-D4_lengths_Å": [1.986], "ωB97M-V_bond_orders": [0.89]}, {"donor": "H₂O", "B3LYP-D4_lengths_Å": [2.261, 2.315], "ωB97M-V_bond_orders": [0.36, 0.31]}], "ωB97M-V_charges_e": {"Hf": 1.68, "HPO₄, on average": -1.32, "H₂O, on average": 0.2, "OH": -0.44}, "the_ligands'_movable_protons_are_on": {"phosphoryl O": 2}, "most_positive_proton": {"on": "O", "ωB97M-V_charge_e": 0.443, "B3LYP-D4_bond_length_Å": 0.972}, "ωB97M-V_levels_eV": {"highest filled": -10.459, "lowest empty": 0.619}, "ωB97M-V_dipole_D": 16.65, "ωB97M-V_SMD_solvation_energy_kJ_per_mol": -442.2, "B3LYP-D4_zero_point_energy_kJ_per_mol": 304.2, "symmetry_number": 1, "searched": {"relaxations by the learned potential": 616, "constitutions ranked by DFT": 64, "forms that DFT began to relax": 18}, "other_forms": [{"form": "[Hf(HPO₄)(H₂PO₄)(OH)₂(H₂O)₂]⁻", "spin": "singlet", "shape": "pentagonal bipyramidal", "donors": {"phosphoryl O of HPO₄": 2, "phosphoryl O of H₂PO₄": 1, "OH": 2, "H₂O": 2}, "the_ligands'_movable_protons_are_on": {"phosphoryl O": 3}, "free_energy_above_it_with_no_outer_waters_kJ_per_mol": {"ωB97M-V": 10.3, "PBE0-D3(BJ)": 9.8, "r²SCAN-D4": 5.6, "LC-ωPBE-D3(BJ)": 13.7}}, {"form": "[Hf(HPO₄)(H₂PO₄)(OH)₂(H₂O)₃]⁻", "spin": "singlet", "shape": "pentagonal bipyramidal", "donors": {"phosphoryl O of H₂PO₄": 1, "phosphoryl O of HPO₄": 1, "OH": 2, "H₂O": 3}, "the_ligands'_movable_protons_are_on": {"phosphoryl O": 3}, "free_energy_above_it_with_no_outer_waters_kJ_per_mol": {"ωB97M-V": 18.4, "PBE0-D3(BJ)": 13.7, "r²SCAN-D4": 6.6, "LC-ωPBE-D3(BJ)": 22.1}}], "B3LYP-D4_harmonic_wavenumbers_cm⁻¹": "11i 41 60 77 83 100 114 132 135 142 151 161 162 181 214 244 259 264 277 282 286 309 334 353 356 386 395 426 431 491 492 531 538 566 567 580 598 647 828 830 935 947 953 959 1008 1013 1206 1212 1547 1585 3737 3742 3744 3750 3818 3821 3841", "B3LYP-D4_atoms_Å": "Hf 0.000 0.000 0.000; O 2.115 0.274 0.410; P 2.380 -1.096 1.107; O 0.932 -1.669 1.073; O 3.303 -1.987 0.134; O 3.068 -1.067 2.423; O -1.843 1.122 -0.370; P -1.174 2.432 -0.883; O -1.421 3.585 0.213; O 0.320 1.995 -0.791; O -1.648 2.977 -2.181; O -0.331 0.938 2.090; O 0.141 -0.873 -1.778; O -1.689 -1.374 0.607; H 2.958 -2.068 -0.772; H -1.131 3.339 1.109; H 0.243 0.702 2.838; H -1.235 0.985 2.442; H 0.125 -1.820 -1.972; H -1.530 -1.993 1.339; H -2.570 -0.986 0.741", "forms_compared_with_outer_waters": {"about": "Each is from its own search, and as DFT left it. Their free energies are by ωB97M-V and the learned potential's vibrations, and are unsure by about 10 kJ/mol. ", "forms": [{"form": "[Hf(HPO₄)₂(OH)(H₂O)₂]⁻", "spin": "singlet", "shape": "pentagonal bipyramidal", "donors": {"phosphoryl O of HPO₄": 4, "H₂O": 2, "OH": 1}, "the_ligands'_movable_protons_are_on": {"phosphoryl O": 2}, "free_energy_kJ_per_mol": 0}, {"form": "[Hf(HPO₄)(H₂PO₄)(OH)₂(H₂O)₃]⁻", "spin": "singlet", "shape": "pentagonal bipyramidal", "donors": {"phosphoryl O of H₂PO₄": 1, "phosphoryl O of HPO₄": 1, "OH": 2, "H₂O": 3}, "the_ligands'_movable_protons_are_on": {"phosphoryl O": 3}, "free_energy_kJ_per_mol": 12}, {"form": "[Hf(HPO₄)(H₂PO₄)(OH)₂(H₂O)₄]⁻", "spin": "singlet", "shape": "dodecahedral", "donors": {"phosphoryl O of H₂PO₄": 1, "phosphoryl O of HPO₄": 1, "OH": 2, "H₂O": 4}, "the_ligands'_movable_protons_are_on": {"phosphoryl O": 3}, "free_energy_kJ_per_mol": 21}]}, "its_clusters_with_outer_waters": [{"hydrogen_bonds_given_to_the_outer_waters": 7, "hydrogen_bonds_taken_from_them": 11, "ωB97M-V_charge_on_them_e": -0.02, "B3LYP-D4_bonds_to_the_centre_Å": {"phosphoryl O of HPO₄": [2.171, 2.195, 2.206, 2.22], "OH": [2.003], "H₂O": [2.237, 2.27]}, "ωB97M-V_chemical_potential_less_that_with_no_outer_waters_kJ_per_mol": -62.8}], "the_first_cluster's_B3LYP-D4_atoms_Å": "Hf 0.000 0.000 0.000; O 2.154 0.017 0.268; P 2.342 -1.422 0.821; O 0.859 -1.898 0.765; O 3.214 -2.284 -0.170; O 2.984 -1.490 2.181; O -1.722 1.322 -0.388; P -0.918 2.591 -0.831; O -1.279 3.810 0.101; O 0.517 2.070 -0.514; O -1.158 3.014 -2.248; O -0.154 0.661 2.166; O 0.064 -0.668 -1.887; O -1.793 -1.245 0.488; H 2.841 -2.296 -1.118; H -1.026 3.697 1.081; H 0.708 0.749 2.659; H -0.789 0.181 2.767; H -0.437 -0.245 -2.624; H -1.649 -1.962 1.147; H -2.569 -0.719 0.827; O 2.121 -2.246 -2.531; H 1.340 -1.643 -2.366; H 2.671 -1.784 -3.182; O -3.887 3.137 -2.916; H -4.085 2.211 -2.679; H -2.928 3.205 -2.712; O 1.370 -2.341 4.339; H 0.530 -2.582 3.909; H 1.940 -2.061 3.590; O -1.451 0.682 -3.787; H -1.285 1.558 -3.368; H -2.310 0.422 -3.397; O -3.691 0.402 -2.066; H -3.037 0.664 -1.376; H -4.159 -0.367 -1.711; O -0.872 -2.957 2.471; H -1.031 -3.911 2.416; H -0.092 -2.759 1.891; O 2.261 0.923 3.304; H 2.324 0.950 4.270; H 2.655 0.063 3.024; O -0.501 3.464 2.549; H -0.604 2.490 2.577; H 0.463 3.555 2.351; O -3.556 0.454 1.586; H -3.013 1.120 1.120; H -3.115 0.311 2.446; O 2.086 3.184 1.576; H 2.288 2.416 2.149; H 1.628 2.795 0.800; O 5.241 -2.972 2.674; H 4.432 -2.446 2.469; H 5.455 -3.416 1.840; O -1.907 -0.661 3.676; H -1.772 -0.598 4.634; H -1.638 -1.572 3.424"}], "run_times": ["a search by a learned potential (OrbMol-v2, with a cheap continuum), with single points and forces by B3LYP-D4 in C-PCM water in PySCF, 2 runs (30 to 31 atoms): 1,098 to 1,152 s each on 16 vCPUs (AMD EPYC).", "relaxation of the likeliest forms by B3LYP-D4 in C-PCM water, in PySCF, 3 runs (27 to 28 atoms): 1,293 to 1,620 s each on 16 vCPUs (AMD EPYC).", "a search by a learned potential (OrbMol-v2, with a cheap continuum), with single points by B3LYP-D4 in C-PCM water in PySCF (3 atoms): 18 s on 8 vCPUs (AMD EPYC).", "relaxation of the likeliest forms by B3LYP-D4 in C-PCM water, in PySCF (3 atoms): 17 s on 4 vCPUs (AMD EPYC).", "vibrations by B3LYP-D4 in C-PCM water, in PySCF (3 atoms): 5 s on 4 vCPUs (AMD EPYC).", "def2-TZVPD single points in PySCF, in four functionals in SMD water, and in ωB97M-V also in C-PCM and a vacuum (3 atoms): 11 s on 4 vCPUs (AMD EPYC).", "def2-TZVPD single points in PySCF, in four functionals in SMD water, and in ωB97M-V also in C-PCM and a vacuum, 11 runs (21 to 28 atoms): 741 to 1,359 s each on 8 vCPUs (AMD EPYC, Intel Xeon).", "vibrations by B3LYP-D4 in C-PCM water, in PySCF, 3 runs (21 to 25 atoms): 935 to 1,785 s each on 16 vCPUs (AMD EPYC, Intel Xeon).", "vibrations by B3LYP-D4 in C-PCM water, in PySCF, 2 runs (27 to 28 atoms): 975 to 1,205 s each on 32 vCPUs (AMD EPYC, Intel Xeon).", "a search for forms with more bound waters by a learned potential (OrbMol-v2, with a cheap continuum), with single points by B3LYP-D4 in C-PCM water in PySCF, 2 runs (28 to 30 atoms): 124 to 133 s each on 8 vCPUs (AMD EPYC, Intel Xeon).", "a search of outer waters by a learned potential (OrbMol-v2, with a cheap continuum), 5 runs (57 to 66 atoms): 1,015 to 1,735 s each on 32 vCPUs (AMD EPYC, Intel Xeon).", "relaxation with outer waters by B3LYP-D4 in C-PCM water, in PySCF, 10 runs (57 to 66 atoms): 1,106 to 2,787 s each on 32 vCPUs (AMD EPYC, Intel Xeon).", "a search of outer waters by a learned potential (OrbMol-v2, with a cheap continuum), with a closed-shell stand-in for the centre, 5 runs (57 to 66 atoms): 943 to 2,100 s each on 32 vCPUs (AMD EPYC, Intel Xeon).", "def2-TZVPD single points in PySCF, in three functionals in SMD water, 4 runs (57 to 64 atoms): 1,281 to 1,675 s each on 32 vCPUs (AMD EPYC, Intel Xeon).", "vibrations with outer waters by B3LYP-D4 in C-PCM water, in PySCF, 7 runs (57 to 61 atoms): 3,380 to 6,080 s each on 32 vCPUs (AMD EPYC, Intel Xeon).", "a search by a learned potential (OrbMol-v2, with a cheap continuum and a closed-shell stand-in for the centre), with single points and forces by B3LYP-D4 in C-PCM water in PySCF (30 atoms): 1,078 s on 16 vCPUs (AMD EPYC).", "def2-TZVPD single points in PySCF, in three functionals in SMD water (66 atoms): 1,148 s on 60 vCPUs (Intel Xeon)."]}